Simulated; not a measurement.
{"film": "amorphous SiO₂ of ordinary density, built by bond switching", "guest": "Ti", "method": "Plane-wave PAW DFT in our DFT code, at Γ, in fixed periodic cells with one added atom of the guest. Many starts were proposed by a learned potential, and r²SCAN found every structure here, with a cutoff of 330 eV, coarse grids and a held total spin. Energies are single points at those structures, with a free spin and the program's search for lower electronic states, in r²SCAN, r²SCAN+rVV10 and PBEsol at 570 eV, and in HSE06 and DD-PBE0 at 510 eV. (The cutoffs are smooth, and the program's warnings quote their upper ends, 10% higher.) Another method may prefer another site, spin or path than r²SCAN's. DD-PBE0 is PBE0 with 1/ε∞ of exact exchange, here 0.47. A full shell with a wide gap was tested for a magnetic state only in r²SCAN. There is no spin–orbit coupling, and no thermal or zero-point term. A cell's highest filled and lowest empty Kohn–Sham levels are given where they lie at the guest, shifted for its images, which can put them outside the gap.", "cells": "The film is modelled by 5 periodic cells, with no surface, which were chosen from 12 for a low energy and a wide gap. Each was built from chosen groups, with no dangling bond, by Wooten, Winer and Weaire's bond switching on our own rough springs, at a chosen 2.2 g/cm³, so its chemistry is assumed, and a deposited film has more defects. The learned potential PET-MAD-S 1.6 then relaxed each, with or without a brief anneal, and kept whichever of 50 or more local disturbances lowered it, and r²SCAN+rVV10 relaxed it to zero stress. This record uses 2 of them.", "check_against_measurements": "We found no measured energy of solution or charge level to check these against. Ten ions' bonds in silica, two silicate glasses and As₂Se₃ were a mean of 3.7% from those in X-ray absorption, and mostly too long, which missed our mark of 3%. The measured ions have compensating charges nearby, which these lack, and six are in a glass of another composition.", "known_errors": "Cells scatter by a median 0.14 eV, and in 10 trials another seed's first search moved the stablest energy by a mean of 0.15 eV (each about 6% of a typical one), and at worst by 0.65 eV. In cells four times as large, 9 energies at charge +1 moved by a mean of 0.02 eV (about 1%), 16 at +2 by 0.10 eV (2%), and 10 at higher charges by 0.25 eV (5%), and at worst by 0.53 eV. About a tenth of charged sites have a potential that is centred away from the guest, and can be further off. VASP's r²SCAN, at the same structures, differed from 21 energies of solution by a mean of 0.04 eV (1.5%). A search twice as hard found a site over 0.1 eV lower for 16 of 81 charges, and ended that much higher for 3. Real films have rarer and deeper sites, and other defects, than a few small cells do, and their density may differ.", "film_alone": {"atoms_in_a_cell": {"Si": 36, "O": 72}, "density_g_per_cm3": 2.27, "r²SCAN_permittivity_at_Γ_as_a_median_of_three_cells": {"static": 3.81, "optical": 2.13}, "gap_at_Γ_eV": {"r²SCAN": 6.45, "r²SCAN+rVV10": 6.32, "PBEsol": 5.72, "HSE06": 7.55, "DD-PBE0": 10.63}}, "definitions": "An energy of solution is that of moving one atom from its own crystal (hcp Ti, relaxed in each semilocal method on a dense mesh), or from the vacuum, to the lowest site found in a cell. Any electrons go to or from the middle of that method's gap. A real contact sets another Fermi level, and each eV higher adds the charge × 1 eV, so a negative energy needn't mean that the metal dissolves. A charge is the whole cell's, and needn't be the guest's oxidation state. Its images are corrected by Kumagai and Oba's scheme. Charges from 0 to +3 were tried. A learned potential relaxed over 100 starts in a cell, in its voids and its bonds, and at each charge r²SCAN relaxed the lowest few and some others. The guest replaces no atom, so a slow reaction with the film could end lower. A charge has values only if r²SCAN leaves no loose electron, hole or spin in the film in at least half of the cells, though the film's own bonds may take up or give a pair of electrons. A level under 0 or over the gap lies in a band. Two of the film's atoms count as bonded up to 0.33 Å over their covalent radii's sum, unless both are Si, Ge, B or P and they share two or more N, O or C neighbours. A bond is listed as broken or made only if their distance also changes by over 0.5 Å, and a metal's contacts with metals, Si or Ge aren't listed.", "stablest_charge_at_mid-gap": {"r²SCAN": "+1", "r²SCAN+rVV10": "+1", "PBEsol": "+1", "HSE06": "+2", "DD-PBE0": "+2"}, "its_mean_energy_of_solution_eV": {"from_its_crystal": {"r²SCAN": 1.19, "r²SCAN+rVV10": 1.06, "PBEsol": 1.47}, "from_the_free_atom": {"r²SCAN": -3.46, "r²SCAN+rVV10": -3.81, "PBEsol": -4.36, "HSE06": -3.69, "DD-PBE0": -4.45}}, "references'_moments_μB": {"the_free_atom": {"r²SCAN": 4.0, "r²SCAN+rVV10": 4.0, "PBEsol": 4.0, "HSE06": 2.0, "DD-PBE0": 2.0}}, "mean_charge_levels_over_the_valence_edge_eV": {"r²SCAN": {"+3/+2": 0.61, "+2/+1": 2.96, "+1/0": 3.91}, "r²SCAN+rVV10": {"+3/+2": 0.61, "+2/+1": 2.95, "+1/0": 3.93}, "PBEsol": {"+3/+2": 0.82, "+2/+1": 2.13, "+1/0": 3.82}, "HSE06": {"+3/+2": 1.34, "+2/+1": 4.02, "+1/0": 4.66}, "DD-PBE0": {"+3/+2": 2.81, "+2/0": 6.51}}, "methods_agree_on": {"the_stablest_charge": false, "the_sign_from_its_crystal": true, "the_sign_from_the_free_atom": true}, "by_charge": {"0": {"mean_from_its_crystal_eV": {"r²SCAN": 1.87, "r²SCAN+rVV10": 1.83, "PBEsol": 2.42}, "mean_from_the_free_atom_eV": {"r²SCAN": -2.77, "r²SCAN+rVV10": -3.05, "PBEsol": -3.4, "HSE06": -2.56, "DD-PBE0": -2.05}, "r²SCAN_lowest_sites": {"cell 1": {"from_its_crystal_eV": 2.05, "film's_bonds_changed": {"broken": {"Si–O": 3}, "made": {"Si–Si": 1, "Si–O": 1}}, "neighbours_Å": "O 1.87, O 1.90, O 2.37", "cell's_moment_μB": 2.0, "guest's_Hirshfeld_moment_μB": 1.77, "highest_filled_level": {"over_the_film's_valence_edge_eV": 4.36, "share_on_the_guest": 0.86}, "lowest_empty_level": {"over_the_film's_valence_edge_eV": 6.15, "share_on_the_guest": 0.78}, "atoms_within_3.6_Å_of_the_guest_xyz": "O 0.36 -0.79 1.66; O -0.44 1.85 0.09; O -0.20 -1.84 -1.48; Si -0.22 -0.44 3.11; Si -0.28 3.07 -0.90; Si -1.72 -1.83 -2.15; O -2.81 -1.61 -0.99; O -0.50 1.16 3.26; O 1.11 2.87 -1.70; O -1.70 -0.52 -3.10"}, "cell 2": {"from_its_crystal_eV": 1.69, "film's_bonds_changed": {"broken": {"Si–O": 1}}, "neighbours_Å": "O 1.92, O 2.26, Si 2.53, O 2.83", "guest's_Bader_charge_e": 1.42, "cell's_moment_μB": 2.0, "guest's_Hirshfeld_moment_μB": 1.7, "highest_filled_level": {"over_the_film's_valence_edge_eV": 4.75, "share_on_the_guest": 0.77}, "lowest_empty_level": {"over_the_film's_valence_edge_eV": 5.95, "share_on_the_guest": 0.75}, "atoms_within_3.6_Å_of_the_guest_xyz": "O -0.63 -0.57 -1.72; O 1.94 1.08 -0.41; Si 1.73 -1.84 -0.03; O -1.05 2.55 0.62; O -2.58 -1.43 0.60; O 0.23 2.67 -1.60; O -1.58 1.03 2.55; Si 1.80 2.53 -1.17; O -0.69 -2.59 1.97; Si 3.30 0.39 0.28; Si -1.60 -1.46 -2.60; O 1.69 -2.70 -1.43; O 3.29 -1.19 -0.03; Si -1.02 3.36 -0.80"}}}, "+1": {"mean_from_its_crystal_eV": {"r²SCAN": 1.19, "r²SCAN+rVV10": 1.06, "PBEsol": 1.47}, "mean_from_the_free_atom_eV": {"r²SCAN": -3.46, "r²SCAN+rVV10": -3.81, "PBEsol": -4.36, "HSE06": -3.45, "DD-PBE0": -3.24}, "r²SCAN_lowest_sites": {"cell 1": {"from_its_crystal_eV": 1.52, "charge_correction_in_that_eV": 0.44, "film's_bonds_changed": {"broken": {"Si–O": 1}}, "neighbours_Å": "O 1.78, O 2.08, O 2.15, O 2.42, O 2.47, Si 2.69", "guest's_Bader_charge_e": 1.77, "cell's_moment_μB": 1.0, "guest's_Hirshfeld_moment_μB": 0.91, "highest_filled_level": {"over_the_film's_valence_edge_eV": 2.05, "share_on_the_guest": 0.83}, "lowest_empty_level": {"over_the_film's_valence_edge_eV": 4.08, "share_on_the_guest": 0.76}, "atoms_within_3.6_Å_of_the_guest_xyz": "O 1.16 0.41 1.28; O -1.76 -0.70 0.88; O 0.72 -0.34 -1.99; O -0.08 -2.28 -0.80; O -2.02 0.44 -1.35; Si -0.95 2.41 0.73; Si -2.71 0.50 0.15; Si 0.43 -1.94 -2.31; Si 2.17 1.61 1.70; Si 0.96 0.93 -3.05; O -2.61 2.01 0.67; Si -2.18 -2.29 1.23; O -0.38 1.83 -2.91; O -0.77 -3.07 1.44; Si 0.21 -3.53 0.24; Si -1.90 1.28 -2.76"}, "cell 2": {"from_its_crystal_eV": 0.85, "charge_correction_in_that_eV": 0.45, "film's_bonds_changed": {"broken": {"Si–O": 1}}, "neighbours_Å": "O 1.77, O 2.15, O 2.60, Si 2.60", "guest's_Bader_charge_e": 1.72, "cell's_moment_μB": 1.0, "guest's_Hirshfeld_moment_μB": 0.95, "highest_filled_level": {"over_the_film's_valence_edge_eV": 1.71, "share_on_the_guest": 0.88}, "lowest_empty_level": {"over_the_film's_valence_edge_eV": 3.44, "share_on_the_guest": 0.81}, "atoms_within_3.6_Å_of_the_guest_xyz": "O -0.65 -0.72 -1.48; O 1.89 0.97 -0.31; O -1.00 2.31 0.65; Si 1.74 -1.93 0.01; O 0.24 2.53 -1.55; O -2.62 -1.49 0.70; O -1.50 0.84 2.60; Si 1.81 2.44 -1.12; Si 3.31 0.32 0.36; Si -1.60 -1.59 -2.49; O -0.70 -2.67 1.97; Si -1.00 3.21 -0.74; O 1.63 -2.70 -1.42; O 3.25 -1.25 0.04"}}}, "+2": {"mean_from_its_crystal_eV": {"r²SCAN": 1.45, "r²SCAN+rVV10": 1.27, "PBEsol": 2.2}, "mean_from_the_free_atom_eV": {"r²SCAN": -3.2, "r²SCAN+rVV10": -3.6, "PBEsol": -3.63, "HSE06": -3.69, "DD-PBE0": -4.45}, "r²SCAN_lowest_sites": {"cell 1": {"from_its_crystal_eV": 1.47, "charge_correction_in_that_eV": 1.68, "film's_bonds_changed": "none", "neighbours_Å": "O 2.08, O 2.12, O 2.15, O 2.20, O 2.31", "guest's_Bader_charge_e": 1.61, "cell's_moment_μB": 2.0, "guest's_Hirshfeld_moment_μB": 1.75, "highest_filled_level": {"over_the_film's_valence_edge_eV": 1.34, "share_on_the_guest": 0.84}, "lowest_empty_level": {"over_the_film's_valence_edge_eV": 3.22, "share_on_the_guest": 0.82}, "atoms_within_3.6_Å_of_the_guest_xyz": "O 0.69 -0.13 -1.96; O 0.22 1.82 1.06; O -1.84 -0.43 1.04; O -0.16 -2.06 -0.76; O -1.79 1.07 -1.00; Si -2.67 0.85 0.37; Si 0.36 -1.73 -2.27; Si 1.69 2.14 1.77; O -0.83 -2.76 1.55; Si 0.15 -3.25 0.36; Si -2.27 -2.02 1.35; Si 0.89 1.16 -3.00; Si -0.99 3.00 1.27; O 2.89 1.69 0.80; O -2.41 2.22 1.16; O 1.71 -3.01 0.67"}, "cell 2": {"from_its_crystal_eV": 1.43, "charge_correction_in_that_eV": 1.66, "film's_bonds_changed": "none", "neighbours_Å": "O 2.23, O 2.26, O 2.29, O 2.30, O 2.31, O 2.35", "guest's_Bader_charge_e": 1.62, "cell's_moment_μB": 2.0, "guest's_Hirshfeld_moment_μB": 1.77, "highest_filled_level": {"over_the_film's_valence_edge_eV": 1.36, "share_on_the_guest": 0.85}, "lowest_empty_level": {"over_the_film's_valence_edge_eV": 3.13, "share_on_the_guest": 0.81}, "atoms_within_3.6_Å_of_the_guest_xyz": "O 1.50 1.61 0.35; O 1.80 -1.23 -0.58; O -0.22 -0.05 2.28; O -2.09 0.51 0.81; O -0.52 -2.06 -0.91; O -0.74 2.15 -0.56; Si 0.42 2.84 0.37; Si 0.97 -2.69 -0.51; Si -2.31 1.87 -0.10; Si -1.86 0.26 2.43; O 2.01 0.78 -2.29; Si 2.91 -0.24 -1.37; O 0.77 -3.11 1.04; O -0.11 2.84 1.86"}}}, "+3": {"mean_from_its_crystal_eV": {"r²SCAN": 4.06, "r²SCAN+rVV10": 3.82, "PBEsol": 4.24}, "mean_from_the_free_atom_eV": {"r²SCAN": -0.58, "r²SCAN+rVV10": -1.05, "PBEsol": -1.58, "HSE06": -1.25, "DD-PBE0": -1.94}, "r²SCAN_lowest_sites": {"cell 1": {"from_its_crystal_eV": 4.2, "charge_correction_in_that_eV": 3.71, "film's_bonds_changed": "none", "neighbours_Å": "O 1.98, O 2.00, O 2.04, O 2.06, O 2.08", "guest's_Bader_charge_e": 2.07, "cell's_moment_μB": 1.0, "guest's_Hirshfeld_moment_μB": 0.91, "highest_filled_level": {"over_the_film's_valence_edge_eV": -1.6, "share_on_the_guest": 0.84}, "lowest_empty_level": {"over_the_film's_valence_edge_eV": -0.33, "share_on_the_guest": 0.81}, "atoms_within_3.6_Å_of_the_guest_xyz": "O 0.41 1.61 1.07; O 0.81 -0.18 -1.82; O -1.60 0.88 -0.90; O -1.65 -0.51 1.13; O 0.09 -2.01 -0.54; Si -2.55 0.75 0.48; Si 0.55 -1.81 -2.13; Si 1.05 1.09 -2.92; Si -0.80 2.89 1.36; O -2.23 2.14 1.18; Si 1.89 1.99 1.89; Si -2.08 -2.13 1.51; O -0.63 -2.82 1.71; Si 0.35 -3.32 0.53; Si -1.88 1.47 -2.50; O -0.39 1.85 -2.98; O 3.08 1.52 0.94"}, "cell 2": {"from_its_crystal_eV": 3.92, "charge_correction_in_that_eV": 3.49, "film's_bonds_changed": {"broken": {"Si–O": 1}, "made": {"Si–O": 1}}, "neighbours_Å": "O 1.75, O 2.05, O 2.15, O 2.16, O 2.22", "guest's_Bader_charge_e": 1.99, "cell's_moment_μB": 1.0, "guest's_Hirshfeld_moment_μB": 0.91, "highest_filled_level": {"over_the_film's_valence_edge_eV": -0.57, "share_on_the_guest": 0.84}, "lowest_empty_level": {"over_the_film's_valence_edge_eV": 1.37, "share_on_the_guest": 0.77}, "atoms_within_3.6_Å_of_the_guest_xyz": "O 1.62 -0.54 -0.37; O -0.19 0.37 2.01; O -1.04 0.43 -1.83; O 0.56 2.05 0.38; O -1.59 -1.30 0.84; Si 0.53 1.89 2.04; Si -1.22 -0.89 2.41; Si 0.17 0.95 -2.83; O 1.20 1.86 -2.03; Si 1.61 2.74 -0.72; O -2.35 -1.78 -1.48; Si -2.60 -0.28 -2.04; Si 3.20 -0.93 -0.77; Si -2.37 -2.54 -0.06; O 0.83 -0.35 -3.45"}}}}, "run_times": ["the guest's starting places, by geometry alone, 2 runs: 21 s each on 4 vCPUs (AMD EPYC 9755).", "relaxations with a learned potential, and not DFT, 16 runs (109 atoms): 3 to 14 s each on one shared H100.", "relaxations at each charge, in r²SCAN at the searches' cutoff, in our DFT code, 2 runs (109 atoms): 130 to 162 s each on one H100.", "single points in r²SCAN, then r²SCAN+rVV10, then PBEsol, with the search for lower states, in our DFT code, 10 runs (108 to 109 atoms): 51 to 371 s each on 8 vCPUs (AMD EPYC, AMD EPYC 9755).", "single points in HSE06, then DD-PBE0, with the search for lower states, in our DFT code, 2 runs (108 atoms): 14 to 21 s each on one H200.", "relaxations at each charge, in r²SCAN at the searches' cutoff, in our DFT code (109 atoms): 1,475 s on 4 vCPUs (AMD EPYC 9755).", "single points in HSE06, then DD-PBE0, with the search for lower states, in our DFT code, 8 runs (109 atoms): 28 to 81 s each on one H100.", "relaxations of the film with the guest taken out, in r²SCAN at the searches' cutoff, in our DFT code, 2 runs (108 atoms): 293 to 383 s each on 4 vCPUs (AMD EPYC 9755).", "single points in r²SCAN, with the search for lower states, in our DFT code (108 atoms): 152 s on 8 vCPUs (AMD EPYC 9755).", "the free atom in r²SCAN, in our DFT code (1 atoms): 245 s on 8 vCPUs (AMD EPYC).", "the free atom in r²SCAN+rVV10, in our DFT code (1 atoms): 95 s on 8 vCPUs (AMD EPYC).", "the free atom in PBEsol, in our DFT code (1 atoms): 60 s on 8 vCPUs (AMD EPYC).", "the free atom in HSE06, in our DFT code (1 atoms): 80 s on 8 vCPUs (AMD EPYC).", "the free atom in DD-PBE0, in our DFT code (1 atoms): 124 s on 8 vCPUs (AMD EPYC).", "the guest's own crystal, relaxed in r²SCAN, in our DFT code (2 atoms): 14 s on 8 vCPUs (AMD EPYC).", "the guest's own crystal, relaxed in r²SCAN+rVV10, in our DFT code (2 atoms): 18 s on 8 vCPUs (AMD EPYC).", "the guest's own crystal, relaxed in PBEsol, in our DFT code (2 atoms): 10 s on 8 vCPUs (AMD EPYC)."]}